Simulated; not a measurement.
{"formula": "Ba2PtCu6Ga", "space_group": "R-3m", "property": "plasma frequency and Fermi velocity", "method": {"name": "r²SCAN", "program": "The DFT code and BoltzTraP2 26.3.1", "known_error": "In our tests on 28 metals, its plasma frequencies missed the measured ones by 13% in the median and were mostly too high, most of all in the magnets Fe and FeSn, at 1.7 and 2.6 times the measured."}, "notes": ["BoltzTraP2 interpolated the bands from 344 irreducible k-points. The sums over the Fermi surface are at 300 K, without spin–orbit coupling. The plasma frequency is Drude's, unscreened. All electrons are taken to have one mean free path λ, which isn't calculated. Correlations that make electrons heavier are left out."], "structure": {"cell": {"a": 6.296, "c": 17.314}, "sites": [["Ba", "6c", 0, 0, 0.2912], ["Pt", "3a", 0, 0, 0], ["Cu", "18h", 0.1294, 0.8706, 0.1222], ["Ga", "3b", 0, 0, 0.5]], "relaxed_in": "r²SCAN", "starting_structure": "a calculated one from the Alexandria database"}, "values": {"plasma_frequency_eV": 3.24, "rms_fermi_velocity_1e5_m_per_s": 4.76, "resistivity_times_mean_free_path_1e-16_ohm_m2": 23.0, "lowest_plasma_frequency_eV": 3.18, "highest_plasma_frequency_eV": 3.28, "resistivity_times_mean_free_path_along_best_axis_1e-16_ohm_m2": 22.9, "resistivity_times_mean_free_path_along_worst_axis_1e-16_ohm_m2": 23.1}, "ground_state": {"method": "r²SCAN", "program": "dft", "energy_above_hull_meV_per_atom": 93, "magnetic_order": "none"}, "notes_on_the_results": {"notes": ["The plasma frequency is 3.28 eV in the ab plane and 3.18 along c, with a root mean square of 3.24. On their own k-mesh, these sums have 0.35 states per eV and atom at the Fermi level.", "The resistivity times λ is 23.1 × 10⁻¹⁶ Ω m² in the ab plane and 22.9 along c, with a harmonic mean of 23.0."]}, "run_times": {"this_property": ["r²SCAN single point with band energies (10 atoms, 245 k-points, bands at 49 k-points): 34 s on 4 vCPUs (Intel Xeon).", "r²SCAN single point with band energies, 4 runs (10 atoms, 245 k-points): from 13 s to 22 s (both of those: bands at 320 k-points) on 16 vCPUs, summing to 72 s.", "BoltzTraP2, band interpolation and Boltzmann transport, 3 runs (10 atoms, 6 bands): from 3 s (49 irreducible k-points) to 4 s (344 irreducible k-points) on 4 vCPUs (AMD EPYC), summing to 11 s.", "Together these used 22 vCPU-minutes."]}}